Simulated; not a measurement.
{"formula": "LiTaO3", "space_group": "P-1", "property": "spin–orbit splittings at the band edges", "method": {"name": "r²SCAN with spin–orbit coupling", "program": "dft", "known_error": "In our tests on 11 semiconductors with no atom heavier than tellurium, r²SCAN's split-off energies were typically 5% under the measured ones (in Carrier and Wei, arXiv:cond-mat/0403409), while its gaps are usually too narrow, and its spin splittings have had only one test against measurement (Sakano et al., arXiv:1205.3005)."}, "notes": ["The bands, and so the gap, were made self-consistent with spin–orbit coupling, with no atom moved.", "The crystal has an inversion, which with time reversal keeps every level twofold, so no band's spins are split.", "Coordinates of k are in the reciprocal axes of the conventional cell.", "The remaining notes are on the crystal's structure and ground state.", "In a wide-gap oxide of Ti, V, Nb, Ta, Mo or W, the gap in r²SCAN is typically 0 to 15% below the measured edge of absorption, by our tests."], "structure": {"cell": {"a": 5.082, "b": 5.159, "c": 5.316, "alpha": 77.25, "beta": 64.97, "gamma": 79.41}, "sites": [["Li", "2i", 0.2043, 0.4563, 0.1637], ["Ta", "2i", 0.3287, 0.0209, 0.8138], ["O", "2i", 0.0268, 0.7714, 0.9433], ["O", "2i", 0.3308, 0.1974, 0.4553], ["O", "2i", 0.4552, 0.7588, 0.1064]], "relaxed_in": "r²SCAN", "starting_structure": "a calculated one from the Alexandria database"}, "values": {"r²SCAN_gap_without_the_coupling_eV": 4.79, "r²SCAN_gap_with_the_coupling_eV": 4.77, "valence_top_at": "near k = (0.22, 0.06, 0.31)", "conduction_bottom_at": "near k = (−0.21, 0.1, 0.33)", "valence_spin_splitting_meV": 0, "valence_spin_splitting_coefficient_α_eV_Å": 0, "conduction_spin_splitting_meV": 0, "conduction_spin_splitting_coefficient_α_eV_Å": 0}, "measured": ["Measured on LiTaO3 (R3c): band gap 4.7 eV."], "ground_state": {"method": "r²SCAN", "program": "dft", "energy_above_hull_meV_per_atom": 63, "magnetic_order": "none"}, "notes_on_the_results": {"notes": ["Without the coupling, neither edge is a threefold level that lies clear of the other bands, so no split-off energy is given.", "The remaining notes are on the crystal's structure and ground state.", "The crystal lies 63 meV per atom above another structure of this formula, a measured one (COD 2101846) in space group R3c."]}, "run_times": {"this_property": ["r²SCAN+SOC single point with band energies (10 atoms, 80 k-points, with a search for the band edges over many further k-points): 9 s on 16 vCPUs (AMD EPYC)."]}}